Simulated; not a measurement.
{"material": "amorphous SiO₂/largely crystalline HfO₂ with an oxide layer of 75% V and 25% Be", "family": "dipole layers between amorphous silica and largely crystalline hafnia", "design": {"dopant": "Be", "codopant": "V", "share": 75}, "added_cations_1e14_per_cm2": {"Be": 1.81, "V": 5.44}, "method": "Learned potentials made this structure. NEP89 quenched the two films, and PET-MAD relaxed them, and then, with every mass set to 25 u, melted the middle of the stack at 5000 K, held it at 3200 K for 4.5 ps, cooled it to 1400 K in 9 ps and then to 100 K, and relaxed it. r²SCAN at 500 eV (PAW, Γ point, dipole correction) then relaxed it for up to 12 steps, towards 0.12 eV/Å. Atoms tagged 0 stayed where the potentials put them, and those tagged 2 moved as one body. The undoped stacks' and crystalline oxides' values were calculated beforehand in the DFT code, with the same PAW files. A threshold shift is the vacuum step of a blank, which is the same stack with a layer of HfO₂, less this stack's.", "check_against_measurements": "This method missed its check: for six elements, differences between mean shifts were 0.32 V off, where 0.25 was allowed and predicting no change gives 0.44. That supports a large change's direction, and not its size. The other quantities are unchecked. No measured shift was compared for Be. No measured shift was compared for V.", "limits": "There is no silicon channel, gate metal or fixed charge, and the layer was put at the interface by hand. The potentials have no explicit long-range electrostatics. PET-MAD's energies favour large dipoles more than r²SCAN's do, so it probably exaggerates differences between layers. The slab's free faces can set its gap. The melt's height is fixed by an assumed volume for each oxide, which the added thickness mostly repeats.", "note": "This is one small glass. Its step scatters from glass to glass by 0.6 to 1.2 V, depending on the layer, so only the mean of many is a prediction. A state's shares are as the DFT code divides it among the atoms, and another division would give other shares.", "zero_of_the_shifts": "The blank only adds HfO₂ to HfO₂, which should shift nothing, yet its vacuum step lies 0.26 ± 0.05 V from that of the stack with no layer, for an unknown cause. So the zero of these shifts is unsure by about that much, and those from the blank were mostly more negative than the measured ones.", "threshold_shift_of_all_cells_V": {"mean": 0.0, "standard_error": 0.072, "cells": 127, "mean_from_the_stack_with_no_layer": 0.265}, "r2SCAN": {"vacuum_step_hafnia_less_silica_eV": -1.47, "slab_gap_eV": 1.669, "highest_filled_state_shares": {"O": 0.93, "Si": 0.0, "Hf": 0.02, "Be": 0.03, "V": 0.02}, "lowest_empty_state_shares": {"O": 0.24, "Si": 0.0, "Hf": 0.03, "Be": 0.0, "V": 0.73}, "threshold_shift_V": 0.18, "largest_force_left_eV_per_angstrom": 0.069, "dopants": {"Be": {"effective_coordination_number": 3.12, "oxygen_bond_angstrom": 1.572, "share_of_its_oxygens_on_Si": 0.14, "share_of_its_oxygens_on_Hf": 0.57}, "V": {"effective_coordination_number": 3.95, "oxygen_bond_angstrom": 1.722, "share_of_its_oxygens_on_Si": 0.08, "share_of_its_oxygens_on_Hf": 0.75}}, "Si_O_Si_bridges": 45, "oxygens_on_one_Si": 6, "O_O_bonds": 0}, "structure_from_the_learned_potentials": {"cell_angstrom": [10.5, 10.5, 29.0], "elements": "O O O Si O Si Si Si Si O O O Si O O Si O O Si O Si O O Si O Si O Si O Si O O O O O Si O O Si O Si O O O O O O Si O O O O O O O Si O Si Si Si Si O Si O O O O O Si O O O O Hf O Hf Hf O O O O O O O O O Hf Hf O O O Hf O Hf O O O O Hf O Hf O O O Hf O Hf Hf O O O O Hf Hf Hf O Hf Hf O Hf O O O Hf Hf Hf O O O Hf O Hf O O O O O O O O Hf O O O Be O O Be O O O V O V V O O O V O O O O O O O V O V", "tags": "1010011110010111110000110000100011111101010100100001000111101011010101002212212212222111212111222221221121112122122111121111221212211121211112221111111111111111111111111", "positions_angstrom": [[3.096, 5.447, 9.932], [8.64, 5.703, 7.339], [2.202, 9.882, 9.07], [5.654, 4.928, 6.529], [6.681, 10.021, 8.638], [5.893, 0.913, 8.913], [5.541, 8.562, 15.554], [3.289, 6.873, 10.688], [1.76, 4.859, 9.122], [6.353, 4.644, 7.975], [8.553, 8.902, 7.22], [2.091, 2.704, 14.329], [1.719, 0.686, 8.32], [7.974, 0.945, 11.823], [6.798, 6.033, 11.116], [9.369, 0.5, 11.096], [4.526, 0.647, 9.79], [10.389, 1.77, 11.31], [2.967, 1.622, 5.75], [2.766, 3.223, 5.439], [8.082, 9.222, 8.718], [2.188, 3.916, 7.808], [7.853, 7.907, 9.633], [1.294, 2.372, 10.736], [8.873, 7.211, 5.191], [7.969, 4.474, 8.185], [9.904, 9.843, 5.179], [2.728, 4.519, 6.393], [3.34, 6.671, 18.544], [0.227, 0.651, 5.72], [0.451, 7.987, 6.561], [4.494, 1.259, 5.257], [7.222, 3.527, 11.875], [9.082, 10.247, 9.653], [8.392, 4.429, 9.7], [2.728, 8.395, 9.122], [1.254, 1.811, 9.266], [5.975, 8.579, 11.463], [8.563, 2.838, 5.798], [2.674, 1.757, 11.425], [8.208, 5.837, 5.768], [6.752, 1.951, 9.815], [2.876, 1.287, 7.345], [5.348, 1.642, 12.041], [8.455, 3.114, 7.411], [5.592, 3.574, 5.663], [9.191, 5.402, 11.929], [9.53, 8.482, 6.007], [0.432, 0.506, 7.336], [6.58, 5.996, 5.72], [1.726, 0.815, 5.058], [1.878, 7.669, 10.343], [4.114, 5.325, 6.654], [0.811, 6.047, 8.347], [7.326, 1.817, 5.382], [7.177, 7.598, 11.076], [3.916, 9.926, 12.178], [4.073, 0.858, 11.369], [4.723, 8.514, 12.494], [1.43, 6.865, 7.095], [6.812, 2.036, 11.438], [1.761, 5.754, 5.944], [7.917, 4.83, 11.196], [1.155, 3.969, 10.375], [8.563, 4.352, 5.112], [3.826, 7.152, 12.179], [5.712, 1.647, 7.496], [4.171, 7.927, 9.728], [5.797, 2.002, 5.925], [8.221, 7.967, 12.291], [2.737, 7.598, 7.725], [9.898, 2.016, 5.416], [8.184, 3.076, 22.128], [9.658, 10.075, 23.513], [6.982, 10.042, 18.233], [9.659, 3.075, 23.513], [1.82, 8.325, 22.41], [1.441, 8.174, 16.803], [0.454, 4.823, 23.88], [2.933, 6.575, 22.125], [6.235, 2.273, 18.048], [5.654, 6.577, 21.931], [8.512, 1.326, 23.941], [3.261, 4.825, 23.939], [8.182, 6.578, 22.129], [9.149, 7.359, 16.83], [2.622, 4.732, 18.538], [0.015, 6.615, 19.912], [0.453, 8.326, 23.884], [4.185, 8.271, 16.376], [5.653, 10.075, 21.932], [0.376, 9.987, 19.809], [4.231, 8.512, 19.849], [5.41, 2.975, 19.836], [0.407, 3.074, 21.925], [5.702, 1.325, 23.888], [2.936, 3.075, 22.125], [8.513, 8.327, 23.942], [4.407, 3.074, 23.515], [1.542, 1.346, 20.334], [7.071, 1.326, 22.417], [3.26, 1.326, 23.938], [4.882, 2.77, 15.184], [7.699, 1.458, 16.142], [7.072, 4.826, 22.415], [9.516, 0.121, 17.284], [3.125, 8.66, 17.943], [7.728, 8.12, 18.388], [0.404, 10.074, 21.926], [4.376, 10.458, 18.047], [0.405, 6.576, 21.926], [8.514, 4.828, 23.94], [5.366, 1.271, 16.484], [7.069, 8.327, 22.418], [1.823, 4.824, 22.41], [1.592, 4.889, 20.289], [9.722, 5.514, 13.831], [5.589, 10.131, 19.824], [4.277, 1.289, 20.191], [4.404, 10.075, 23.516], [9.632, 4.709, 20.155], [8.943, 3.183, 18.418], [1.402, 8.22, 20.286], [8.061, 1.303, 18.384], [1.821, 1.326, 22.409], [9.658, 6.576, 23.513], [9.585, 8.591, 19.244], [5.702, 4.825, 23.885], [1.394, 2.985, 18.36], [4.405, 6.574, 23.515], [5.657, 3.074, 21.931], [2.837, 1.416, 18.713], [6.94, 8.586, 20.284], [2.862, 4.412, 16.428], [3.26, 8.325, 23.937], [1.779, 10.187, 18.381], [0.453, 1.326, 23.881], [3.212, 1.574, 16.581], [3.911, 3.184, 18.529], [9.566, 1.114, 19.779], [0.065, 2.945, 19.831], [2.932, 10.076, 22.126], [8.182, 10.076, 22.129], [5.701, 8.325, 23.89], [0.526, 2.603, 14.383], [6.884, 1.34, 20.255], [8.121, 5.901, 14.753], [7.794, 6.479, 16.098], [8.79, 9.6, 14.628], [7.617, 5.275, 17.376], [10.497, 7.635, 13.574], [0.333, 6.918, 16.687], [8.543, 6.49, 19.325], [9.415, 8.785, 13.189], [8.154, 4.778, 18.883], [10.339, 1.334, 15.018], [5.781, 10.162, 15.516], [10.114, 9.892, 12.064], [3.205, 3.006, 15.551], [0.619, 5.958, 15.384], [4.342, 5.005, 20.072], [5.287, 8.222, 13.976], [5.981, 6.77, 18.814], [6.938, 4.411, 20.075], [6.757, 7.764, 16.345], [10.144, 3.683, 13.971], [9.076, 0.51, 15.699], [0.746, 5.935, 18.11], [4.71, 6.698, 19.818]]}, "structure_after_r2SCAN": {"cell_angstrom": [10.5, 10.5, 29.0], "elements": "O O O Si O Si Si Si Si O O O Si O O Si O O Si O Si O O Si O Si O Si O Si O O O O O Si O O Si O Si O O O O O O Si O O O O O O O Si O Si Si Si Si O Si O O O O O Si O O O O Hf O Hf Hf O O O O O O O O O Hf Hf O O O Hf O Hf O O O O Hf O Hf O O O Hf O Hf Hf O O O O Hf Hf Hf O Hf Hf O Hf O O O Hf Hf Hf O O O Hf O Hf O O O O O O O O Hf O O O Be O O Be O O O V O V V O O O V O O O O O O O V O V", "tags": "1010011110010111110000110000100011111101010100100001000111101011010101002212212212222111212111222221221121112122122111121111221212211121211112221111111111111111111111111", "positions_angstrom": [[3.097, 5.452, 9.939], [8.64, 5.703, 7.339], [2.208, 9.88, 9.063], [5.654, 4.928, 6.529], [6.681, 10.021, 8.638], [5.893, 0.911, 8.911], [5.61, 8.576, 15.579], [3.306, 6.88, 10.689], [1.766, 4.858, 9.122], [6.353, 4.644, 7.975], [8.553, 8.902, 7.22], [2.169, 2.734, 14.381], [1.719, 0.686, 8.32], [7.982, 0.926, 11.816], [6.841, 6.028, 11.143], [9.379, 0.491, 11.092], [4.531, 0.637, 9.793], [10.394, 1.765, 11.305], [2.967, 1.622, 5.75], [2.766, 3.223, 5.439], [8.082, 9.222, 8.718], [2.188, 3.916, 7.808], [7.857, 7.912, 9.641], [1.304, 2.364, 10.738], [8.873, 7.211, 5.191], [7.969, 4.474, 8.185], [9.904, 9.843, 5.179], [2.728, 4.519, 6.393], [3.387, 6.705, 18.601], [0.227, 0.651, 5.72], [0.451, 7.987, 6.561], [4.494, 1.259, 5.257], [7.234, 3.51, 11.872], [9.091, 10.241, 9.651], [8.401, 4.431, 9.701], [2.736, 8.394, 9.12], [1.259, 1.806, 9.271], [5.99, 8.559, 11.478], [8.563, 2.838, 5.798], [2.683, 1.742, 11.427], [8.208, 5.837, 5.768], [6.753, 1.947, 9.813], [2.876, 1.287, 7.345], [5.36, 1.629, 12.039], [8.455, 3.114, 7.411], [5.592, 3.574, 5.663], [9.229, 5.333, 11.971], [9.53, 8.482, 6.007], [0.432, 0.506, 7.336], [6.58, 5.996, 5.72], [1.726, 0.815, 5.058], [1.897, 7.675, 10.349], [4.114, 5.325, 6.654], [0.811, 6.047, 8.347], [7.326, 1.817, 5.382], [7.205, 7.594, 11.091], [3.934, 9.916, 12.184], [4.084, 0.846, 11.37], [4.744, 8.508, 12.514], [1.43, 6.865, 7.095], [6.822, 2.02, 11.434], [1.761, 5.754, 5.944], [7.946, 4.812, 11.21], [1.173, 3.962, 10.379], [8.563, 4.352, 5.112], [3.847, 7.149, 12.181], [5.712, 1.647, 7.496], [4.182, 7.924, 9.721], [5.797, 2.002, 5.925], [8.251, 7.976, 12.3], [2.737, 7.598, 7.725], [9.898, 2.016, 5.416], [8.243, 3.11, 22.168], [9.717, 10.108, 23.552], [7.057, 10.065, 18.28], [9.719, 3.109, 23.552], [1.88, 8.358, 22.449], [1.517, 8.195, 16.856], [0.513, 4.857, 23.92], [2.993, 6.608, 22.164], [6.314, 2.291, 18.079], [5.714, 6.61, 21.971], [8.572, 1.36, 23.981], [3.32, 4.859, 23.979], [8.241, 6.612, 22.168], [9.232, 7.395, 16.878], [2.685, 4.762, 18.572], [0.078, 6.647, 19.949], [0.512, 8.359, 23.923], [4.273, 8.284, 16.435], [5.712, 10.109, 21.971], [0.444, 10.016, 19.845], [4.293, 8.555, 19.875], [5.489, 3.002, 19.873], [0.466, 3.108, 21.964], [5.761, 1.358, 23.928], [2.995, 3.109, 22.164], [8.572, 8.361, 23.981], [4.466, 3.108, 23.554], [1.608, 1.383, 20.371], [7.13, 1.36, 22.456], [3.319, 1.36, 23.978], [4.982, 2.787, 15.214], [7.817, 1.437, 16.183], [7.131, 4.86, 22.454], [9.593, 0.082, 17.36], [3.201, 8.695, 17.987], [7.799, 8.143, 18.433], [0.464, 10.108, 21.965], [4.457, 10.505, 18.075], [0.464, 6.609, 21.966], [8.573, 4.861, 23.98], [5.452, 1.287, 16.522], [7.128, 8.36, 22.458], [1.882, 4.857, 22.449], [1.653, 4.91, 20.322], [9.793, 5.497, 13.867], [5.657, 10.159, 19.862], [4.348, 1.315, 20.233], [4.464, 10.108, 23.555], [9.687, 4.739, 20.198], [9.026, 3.205, 18.46], [1.472, 8.25, 20.32], [8.142, 1.318, 18.424], [1.881, 1.359, 22.448], [9.717, 6.609, 23.552], [9.646, 8.615, 19.313], [5.761, 4.858, 23.925], [1.464, 3.019, 18.396], [4.464, 6.607, 23.555], [5.716, 3.108, 21.97], [2.912, 1.453, 18.759], [6.995, 8.604, 20.321], [2.961, 4.44, 16.479], [3.319, 8.359, 23.977], [1.867, 10.22, 18.436], [0.512, 1.36, 23.92], [3.3, 1.638, 16.629], [3.981, 3.228, 18.6], [9.638, 1.138, 19.819], [0.137, 2.981, 19.869], [2.992, 10.109, 22.165], [8.241, 10.11, 22.168], [5.76, 8.359, 23.93], [0.61, 2.603, 14.5], [6.956, 1.367, 20.29], [8.214, 5.955, 14.783], [7.876, 6.514, 16.135], [8.912, 9.578, 14.663], [7.705, 5.322, 17.404], [10.571, 7.606, 13.504], [0.408, 6.944, 16.714], [8.603, 6.517, 19.38], [9.474, 8.764, 13.189], [8.235, 4.803, 18.912], [10.477, 1.306, 15.126], [5.861, 10.174, 15.544], [10.136, 9.886, 12.058], [3.309, 3.048, 15.579], [0.699, 6.008, 15.394], [4.418, 5.049, 20.143], [5.301, 8.236, 14.004], [6.044, 6.777, 18.863], [7.008, 4.435, 20.085], [6.835, 7.786, 16.362], [10.197, 3.667, 14.104], [9.188, 0.474, 15.76], [0.794, 5.947, 18.134], [4.77, 6.729, 19.855]]}, "run_times": ["melt and quench of 2 cells with the learned potential PET-MAD, 64 runs (169 atoms): 3,076 to 5,686 s each on 4 vCPUs (AMD EPYC, Intel Xeon).", "r²SCAN relaxation, 127 runs (169 atoms): 107 to 1,197 s each on 16 vCPUs (AMD EPYC, Intel Xeon).", "HSE06 single point, 4 runs (169 atoms): 589 to 665 s each on 16 vCPUs (AMD EPYC)."]}